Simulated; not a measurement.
{"formula": "Ba2InGaO5", "space_group": "Imma", "property": "band gap", "method": {"name": "HSE06, without phonons or spin–orbit coupling, but for the values that name the coupling", "program": "dft", "known_error": "In our tests on 31 oxides and halides of Zn, Cd, Ga, In, Ge, Sn or Sb, HSE06's gap was nearly always narrower than the measured one, by 0.55 eV on average."}, "notes": ["Coordinates of k are in the reciprocal axes of the conventional cell."], "structure": {"cell": {"a": 5.939, "b": 15.535, "c": 6.136}, "sites": [["Ba", "8h", 0, 0.1191, 0.5057], ["In", "4a", 0, 0, 0], ["Ga", "4e", 0, 0.25, 0.0651], ["O", "4c", 0.25, 0.25, 0.25], ["O", "8g", 0.25, 0.0113, 0.25], ["O", "8h", 0, 0.1459, 0.9296]], "relaxed_in": "r²SCAN", "starting_structure": "a calculated one from the Materials Project"}, "values": {"band_gap_eV": 2.91, "gap_type": "direct", "valence_top_at": "Γ", "conduction_bottom_at": "Γ", "least_direct_gap_eV": 2.91, "band_gap_with_spin_orbit_eV": 2.91}, "ground_state": {"method": "r²SCAN", "program": "dft", "energy_above_hull_meV_per_atom": 0, "band_gap_eV": 2.11, "magnetic_order": "none"}, "notes_on_the_results": {"notes": ["The valence bands are as high at the zone-boundary point k = (0, 1, 0), to within 0.01 eV.", "Spin–orbit coupling doesn't change the gap in r²SCAN on this structure, and so is taken not to change HSE06's.", "The remaining notes are on the crystal's structure and ground state.", "The crystal's relaxation began in space group Ima2 with 18 atoms in the primitive cell, and ended within 0.03 Å of the higher symmetry of space group Imma."]}, "run_times": {"this_property": ["HSE06 single point (18 atoms, 32 k-points): 40 s on 16 vCPUs (AMD EPYC).", "r²SCAN+SOC single point with band energies (18 atoms, 32 k-points, with a search for the band edges): 2.4 min on 16 vCPUs (AMD EPYC).", "Together these used 49 vCPU-minutes.", "Of these, the runs added for a study of the band edges with spin–orbit coupling used 38 vCPU-minutes."]}}